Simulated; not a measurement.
{"formula": "La2SbTe", "space_group": "R-3m", "property": "relaxed structure and formation energy", "method": {"name": "r²SCAN+rVV10", "program": "dft", "known_error": "On compounds with a large volume per atom in our tests, it missed measured formation enthalpies by 0.06 eV per atom and volumes by 1.7% on average. Its competing phases and elements may have used one too. Put on one zero, their energies agreed within 0.13 meV per atom in nine of ten, but about one magnetic run in fifty ended in another state."}, "notes": ["A learned potential took the relaxation's first steps, and DFT finished it. No distortion of lower symmetry was looked for, except any that an order of spins or orbitals brings, so the crystal may be unstable against one.", "The values with spin–orbit coupling rest on a further run, with no atom moved. All the others leave it out.", "The hull is built from a list of measured and predicted phases of these elements, in the same method. Most of those were relaxed by a learned potential and then loosely by DFT, which in a few left the potential's cell as it was.", "The states at the Fermi level are averaged over about 0.1 eV.", "The formation energy is relative to double hcp La, rhombohedral Sb and trigonal Te."], "values": {"formation_energy_eV_per_atom": -1.725, "energy_above_hull_meV_per_atom": 0, "cohesive_energy_eV_per_atom": 5.16, "band_gap_eV": 0.0, "states_at_fermi_level_per_eV_per_atom": 0.45, "unenhanced_sommerfeld_coefficient_mJ_per_K2_per_mol_of_atoms": 1.05, "density_g_per_cm3": 6.38, "volume_Å3_per_atom": 34.31, "magnetic_order": "none", "formation_energy_with_spin_orbit_eV_per_atom": -1.724, "band_gap_with_spin_orbit_eV": 0.0, "states_at_fermi_level_with_spin_orbit_per_eV_per_atom": 0.45, "dimensions_of_bonding": 3, "is_polar": false, "nearest_neighbours_Å": {"La–Sb": 3.21, "La–Te": 3.29}, "neighbours": {"La": "3 Sb at 3.21 Å and 3 Te at 3.29 Å", "Sb": "6 La at 3.21 Å [octahedron]", "Te": "6 La at 3.29 Å [TeLa₆ octahedron]"}, "lowest_mixture_of_other_formulas": [{"formula": "La3Sb2Te", "space_group": "Immm", "share_of_atoms": 0.5, "formation_energy_eV_per_atom": -1.672, "structure_is_from": "Alexandria"}, {"formula": "La3SbTe2", "space_group": "Immm", "share_of_atoms": 0.5, "formation_energy_eV_per_atom": -1.768, "structure_is_from": "Alexandria"}], "energy_above_that_mixture_meV_per_atom": -5}, "structure": {"cell": {"a": 4.596, "c": 22.504}, "sites": [["La", "6c", 0, 0, 0.2528], ["Sb", "3a", 0, 0, 0], ["Te", "3b", 0, 0, 0.5]], "relaxed_in": "r²SCAN+rVV10", "before_relaxation": {"source": "a calculated one from the Alexandria database", "space_group": "R-3m", "cell": {"a": 4.615, "c": 22.484}, "sites": [["La", "6c", 0, 0, 0.2526], ["Sb", "3a", 0, 0, 0], ["Te", "3b", 0, 0, 0.5]]}}, "notes_on_the_results": {"notes": ["Through its 3 Te, La shares edges with 3 La, and corners with 9 La (La–Te–La 89 to 180°). That count leaves out Sb.", "Another structure of this formula, one built by analogy with a form of Ce₂SbTe, in space group P4/mmm, lies 5 meV per atom above the crystal, which counts as a tie, and has nearly the same volume.", "The relaxed crystal is itself among the listed phases, one built by analogy with a form of Tm₂SbTe.", "No lower state came from starting with parallel spins."]}, "run_times": {"relaxation_and_ground_state": ["The learned potential PET-MAD, first guess at the structure, which DFT may not use (4 atoms): 8 s on 4 vCPUs (Intel Xeon).", "r²SCAN+rVV10 single point, 4 runs (4 atoms): from 7 s (256 k-points, light settings) to 11 s (256 k-points, spin-polarised, light settings) on 4 vCPUs (AMD EPYC), summing to 36 s.", "r²SCAN+rVV10 relaxation (4 atoms, 256 k-points, 4 steps): 15 s on 4 vCPUs (AMD EPYC).", "r²SCAN+rVV10 relaxation (4 atoms, 1,728 k-points, 4 steps): 11 s on 16 vCPUs (AMD EPYC).", "r²SCAN+rVV10 single point with band energies (4 atoms, 392 k-points, bands at 154 k-points): 15 s on 4 vCPUs (AMD EPYC).", "r²SCAN+rVV10 single point with density of states (4 atoms, 1,323 k-points): 10 s on 16 vCPUs (AMD EPYC).", "r²SCAN+rVV10+SOC single point with density of states (4 atoms, 1,323 k-points): 21 s on 16 vCPUs (AMD EPYC).", "Together these used 16 vCPU-minutes."]}}